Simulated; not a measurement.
{"formula": "Y3Cu4Au2", "space_group": "C2/m", "property": "Mössbauer parameters", "of": {"nucleus": "197Au"}, "method": {"name": "r²SCAN", "program": "dft", "known_error": "Those of linear gold(I) were 11 to 38% too small, and those of square-planar gold(III) up to 1.9 mm/s off, most of all where the measured one is near zero."}, "notes": ["Spin–orbit coupling is left out, which can move the gradients at and beside Au. In our tests it moved some heavy elements' by next to nothing, and Bi's in Bi₂Se₃ by over half.", "The line was fitted to shifts from −1.47 to +2.45 mm/s, so one outside that range may be further off."], "values": {"sites": {"Au": {"isomer_shift_mm_per_s": null, "quadrupole_splitting_mm_per_s": 3.32, "Vzz_1e21_V_per_m2": 31.1, "asymmetry": 0.2, "Vzz_axis": "at 90° to its shortest bond (to Cu)"}}}, "structure": {"cell": {"a": 10.425, "b": 4.312, "c": 8.358, "beta": 111.83}, "sites": [["Y", "2a", 0, 0, 0], ["Y", "4i", 0.3373, 0, 0.3288], ["Cu", "4i", 0.0561, 0, 0.3989], ["Cu", "4i", 0.2722, 0, 0.9508], ["Au", "4i", 0.3826, 0, 0.7214]], "relaxed_in": "r²SCAN", "starting_structure": "a calculated one from the Alexandria database"}, "ground_state": {"method": "r²SCAN", "program": "dft", "energy_above_hull_meV_per_atom": 58, "magnetic_order": "none"}, "notes_on_the_results": {"notes": ["The parameters are for atoms at rest. Velocities are for the γ ray of 77.3 keV. The splitting has the sign of eQVzz, for the ground level's tabulated quadrupole moment Q of +547 mb (Stone, IAEA, INDC(NDS)-0833, 2021).", "At Au the isomer shift comes out as +6.17 mm/s.", "By Löwdin's projections in the DFT code, Au's d orbitals hold 9.63 electrons, and dxy + dx²−y² − (dxz + dyz)/2 − dz² is −0.02, with z along the axis of Vzz. These counts move charge from anions to cations, so they compare only between sites with like neighbours, and to about 0.03 electron. A positive imbalance makes Vzz more positive, but uneven p orbitals, which aren't counted, often outweigh it.", "The isomer shift is against a source in Pt, from the density at the nucleus by a straight line that is fitted to the measured shifts of 12 sites. It misses those by nearly a fifth of their range, so the shift isn't given as a value."]}, "run_times": {"this_property": ["r²SCAN single point with electric field gradients (9 atoms, 2,304 k-points): 58 s on 16 vCPUs (Intel Xeon).", "r²SCAN single point with electric field gradients on a coarser k-mesh as a check (9 atoms, 1,152 k-points): 81 s on 4 vCPUs (Intel Xeon).", "r²SCAN single point (9 atoms, 576 k-points): 22 s on 16 vCPUs (AMD EPYC).", "Together these used 27 vCPU-minutes."]}}